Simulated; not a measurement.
{"formula": "InNbO4", "space_group": "C2/m", "property": "point defect", "of": {"defect": "Nb vacancy"}, "method": {"name": "r²SCAN supercell at one k-point, searched from several starting structures in PBEsol, relaxed in VASP, given its energies by single points in our DFT code, corrected for its size, and set against HSE06's band edges", "program": "VASP 6.6.1 for the supercells' structures, with our DFT code for their energies, our DFT code for the band edges and the permittivity, our DFT code for the search for higher spins, and pydefect 0.10.1 for the correction", "known_error": "This sort of defect wasn't checked systematically, but donors' levels deeper than 0.1 eV were 0.4 eV from measured ones on average, and anion vacancies' 0.6 eV; formation energies were 0.5 eV off for Schottky and Frenkel pairs, nearly all in halides, and a like calculation of neutral oxygen vacancies was 0.8 eV off. All those tests but the oxygen vacancies' had VASP's energies for the supercells, and not our DFT code's. For those energies the cells weren't relaxed again in our DFT code, which would usually change the energies only slightly. A capture's relaxation and emission peak are more sensitive to that."}, "notes": ["Charges from +3 to −5 were calculated, in a supercell of 72 atoms whose images lie 9.9 Å apart. There, at one mean-value k-point, away from Γ, VASP relaxed 71 defect structures with PBEsol, and then, with r²SCAN, the best at each charge that the defect held. A relaxation stops, often at its first step in the second functional, once it is predicted to gain under 4 meV more in the first or 8 meV in the second, and that gain is counted. One that runs out of steps may have up to 50 meV left. The size correction (after Kumagai and Oba) uses a static permittivity of 11 to 32 by axis.", "The remaining notes are on the crystal's structure and ground state.", "In a wide-gap oxide of Ti, V, Nb, Ta, Mo or W, the gap in r²SCAN is typically 0 to 15% below the measured edge of absorption, by our tests."], "caution": "Some of these results are doubtful; see the notes after them.", "structure": {"cell": {"a": 13.252, "b": 3.89, "c": 6.967, "beta": 107.35}, "sites": [["In", "4i", 0.1942, 0, 0.2986], ["Nb", "4i", 0.0985, 0, 0.7177], ["O", "4i", 0.0502, 0, 0.3695], ["O", "4i", 0.1312, 0, 0.9877], ["O", "4i", 0.2468, 0, 0.6472], ["O", "4i", 0.3731, 0, 0.3051]], "relaxed_in": "r²SCAN", "starting_structure": "a calculated one from the Open Quantum Materials Database"}, "values": {"host_band_gap_eV": 5.05, "stable_charges": null, "transition_levels": [{"charges": "+3/+1", "above_valence_band_eV": null, "below_conduction_band_eV": null}, {"charges": "+1/0", "above_valence_band_eV": null, "below_conduction_band_eV": null}, {"charges": "0/-1", "above_valence_band_eV": 2.0, "below_conduction_band_eV": 3.06}, {"charges": "-1/-2", "above_valence_band_eV": 2.75, "below_conduction_band_eV": 2.31}, {"charges": "-2/-5", "above_valence_band_eV": 2.96, "below_conduction_band_eV": 2.09}], "formation_energy_with_fermi_level_at_valence_band_top_eV": {"+3": 3.6, "+2": 5.24, "+1": null, "0": 6.96, "-1": 8.96, "-2": 11.7, "-3": 14.71, "-4": null, "-5": null}, "formation_energy_with_fermi_level_in_mid_gap_eV": 6.43, "growth_for_these_energies": {"favours_the_defect": "most", "chemical_potentials_from_elements_at_0_K_eV": {"Nb": -7.41}, "in_equilibrium_with": ["O₂ gas at 1000 K and 1 bar", "solid In₂O₃ from the Materials Project"]}, "opposite_growth": {"chemical_potentials_from_elements_at_0_K_eV": {"Nb": -2.31}, "in_equilibrium_with": ["elemental In", "solid Nb₂O₅ from the Materials Project"], "adds_to_formation_energy_eV": 5.1}, "unpaired_electrons": {"+3": 2, "+1": null, "0": 1, "-1": 2, "-2": 1, "-5": null}, "capture_of_a_carrier": {"charge_before": -2, "captures": "hole", "zero_phonon_line_eV": 2.74, "relaxation_energy_eV": null, "mean_phonon_energy_meV": null, "huang_rhys_factor": null, "classical_barrier_to_nonradiative_capture_eV": null, "emission_peak_if_radiative_eV": null, "emission_width_at_300_K_eV": null}}, "ground_state": {"method": "r²SCAN", "program": "our DFT code", "energy_above_hull_meV_per_atom": 45, "magnetic_order": "none"}, "notes_on_the_results": {"notes": ["Aligned by the mean electrostatic potential, HSE06's valence-band top lies 0.71 eV below r²SCAN's, and its conduction-band bottom 0.40 eV above r²SCAN's, whose gap is 3.94 eV with the supercell's settings. Unless it is said below, a deep level stays put while those edges move, so its depth changes by that edge's shift.", "The formation energies and levels are from single points in our DFT code with r²SCAN, at the same k-point, on the structures that VASP relaxed: the perfect cell's and the defect's at charges of +3, +2, +1, 0, −1, −2, −3, −4 and −5. The elements' energies are our DFT code's too, as the chemical potentials are. The structures, the spins, the orbitals that decide which states count and the relaxation that follows a capture are VASP's. So are r²SCAN's own gap and band edges above, and the energy by which the perfect crystal traps a carrier, which therefore compares only roughly with the energies here.", "The level (−2/−5) takes more than one electron at once, but a charge between may be stable, so a negative U isn't shown.", "At a charge of −5, one O atom nearby moves 1.3 Å, and then has 3 In at 2.02 to 2.40 Å, while one other O atom moves 0.7 Å away from the site. At a charge of −2, with one unpaired electron and 96% of the atoms' spin on two O, one O atom nearby moves 1.4 Å, and then has 1 O at 1.34 Å, while one other O atom moves 1.2 Å. At a charge of −1, with two unpaired electrons and 91% of the atoms' spin on two O, one O atom nearby moves 1.4 Å, and then has 1 O at 1.23 Å. At a charge of 0, with one unpaired electron and 93% of the atoms' spin on three O, one O atom nearby moves 2.1 Å, into the empty site, and then has 2 O at 1.35 to 1.39 Å. At a charge of +3, with two unpaired electrons and 86% of the atoms' spin on four O, one O atom nearby moves 2.1 Å, into the empty site, and then has 2 O at 1.36 to 1.39 Å, while one other O atom moves 2.0 Å, and 5 atoms have between them formed 3 O–O bonds of 1.35 to 1.39 Å.", "At a charge of −3 it or the atoms near it can rearrange, but the best such structure that was found seems to miss being stable by 0.04 eV (which isn't settled) where it comes nearest: one O atom nearby moves 1.8 Å away from the site, and then has 1 O at 1.47 Å, while one other O atom moves 1.4 Å.", "Where a closed shell's last filled and first empty orbitals lay close in energy and were at least partly localised, our DFT code relaxed it in r²SCAN both without spin and as a triplet. For the charge of +3, where they lay 0.96 eV apart, the triplet was then relaxed in VASP too, and there it lies 0.33 eV lower than the closed shell, and so takes its place. For the charge of +1, where they lay 0.93 eV apart, the triplet lies 0.05 eV higher than the closed shell. So the spin at +1 is unsure in r²SCAN. No state with opposed spins and no net moment was sought.", "At a charge of −2 the defect can capture a hole from the valence-band top, which frees 2.74 eV. The energy that the atoms then give to phonons is uncertain, since before they move the captured carrier may lie partly in a band, so it isn't given, and nor is what follows from it. Any error in HSE06's gap passes into these energies. The hole is taken from its band's edge, though by this method it first traps itself in this crystal, by 0.64 eV, which would lower the zero-phonon line by as much.", "At a charge of −3 or above, the vacancy's holes can bond the anions around it in many ways. So further starting structures brought those anions together, or moved one towards the empty site. The most promising new structures, if any, were also relaxed in r²SCAN, and count where it finds them clearly lower. A still lower one isn't ruled out. At a charge of −5 the correction for the cell's size is 2.7 eV. It takes the charge as a point, and hasn't been tested here at so high a charge, so what rests on that state is less sure than usual.", "This method gives each carrier all of its band edge's move from r²SCAN to HSE06, or none of it, though a carrier may really take a part. Carriers that several atoms near the defect share are given none, which may leave the calculated state too low at a charge of +3, +1 and 0. So the energy at a charge of +1 turns on that, and isn't settled.", "The closed shell at a charge of +1 came out unstable beside a stable open one, from whose structure it wasn't started. So a lower form or spin of it may have been missed, and its energy and levels aren't settled. With the Fermi level at the conduction-band bottom, In on Nb's site and a distant vacancy of In together seem to cost less, so there this vacancy may turn into such a pair.", "These numbers aren't settled, and are only for information. The charges that came out stable are +3, 0, −1, −2 and −5. With the Fermi level at the valence-band top, the formation energy came out at 6.09 eV at a charge of +1. Counted from the valence-band top, the runs put the level (+3/0) at 1.12 eV.", "O₂ is taken as no richer than at 1000 K and 1 bar, and all else is at 0 K. With the Fermi level near enough to the conduction-band bottom its energy is below zero, so it would form until it had pushed the Fermi level back.", "The size correction reaches 2.7 eV, so the energy at a charge of −4 and −5 is less sure. Its structure at a charge of +1 isn't described here, and may differ by bonds that are broken or made. Each charge's spin was chosen at a k-point that splits degenerate levels, and in PBEsol unless another came close there or a triplet was run as above, so a higher one may be the true one. Only the nearest neighbours are listed, so longer bonds may be left out. In such a compound of Nb, HSE06's gap may be too wide as well as too narrow, and the levels' depths err with it. The edges' error also passes into the formation energies of charged states, and of those with a shallow or localised carrier.", "Separate calculations, on this crystal or similar ones, suggest that, at a charge of −4 or −5, the vacancy may have a lower structure than this search found, in which an atom of another element has left its own site for the empty one. So the values that this is estimated to change most aren't given, and others may be off by some tenths of an eV. The other values and notes are for the structures that were found, which may persist behind a barrier that wasn't calculated.", "The remaining notes are on the crystal's structure and ground state.", "The crystal lies 45 meV per atom above another structure of this formula, a measured one (COD 1524100) in space group P2/c."]}, "run_times": {"this_property": ["Our DFT code, r²SCAN single point (12 atoms, 72 k-points): 7 s on 4 vCPUs (Intel Xeon).", "Our DFT code, HSE06 single point with band energies (12 atoms, 36 k-points, bands at 5 k-points): 40 s on 16 vCPUs (Intel Xeon).", "Our DFT code, r²SCAN single point with band energies (12 atoms, 135 k-points, bands at 4 k-points): 13 s on 4 vCPUs (Intel Xeon).", "Our DFT code, r²SCAN DFPT Γ-point phonons, permittivity and Born charges with their ground state (12 atoms, 72 k-points, further k-points of its own for the field's response): 22 s on 16 vCPUs (AMD EPYC).", "pydefect, finite-size charge corrections, 85 runs: 2 to 4 s each on 4 vCPUs, summing to 3.2 min.", "Our DFT code, r²SCAN relaxation of a supercell's atoms, to compare its spins, 4 runs (71 atoms, 1 k-point): from 97 s (4 steps) to 11 min (spin-polarised, 16 steps) on 4 vCPUs (Intel Xeon), summing to 19 min.", "Our DFT code, r²SCAN single point, 10 runs (1 k-point): from 18 s (72 atoms) to 1.9 min (71 atoms, spin-polarised, charged cell) on 4 vCPUs (Intel Xeon), summing to 11 min.", "Its runs, timed or not, include those on the perfect crystal, and any on an element, but not those behind its hull of competing phases."]}}